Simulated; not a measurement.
{"formula": "CuAlSeS", "space_group": "I2_12_12_1", "property": "point defect", "of": {"defect": "F on Se's site"}, "method": {"name": "r²SCAN supercell at one k-point, searched from several starting structures in PBEsol, corrected for its size, and set against HSE06's band edges", "program": "VASP 6.6.1, with our DFT code for the band edges and the permittivity, and pydefect 0.10.1 for the correction"}, "notes": ["Charges from +1 to −1 were calculated, in a supercell of 48 atoms whose images lie 10.2 Å apart. There, at one mean-value k-point, away from Γ, VASP relaxed eleven defect structures with PBEsol, and then, with r²SCAN, the best at each charge that the defect held. A relaxation stops, often at its first step in the second functional, once it is predicted to gain under 4 meV more in the first or 8 meV in the second, and that gain is counted. One that runs out of steps may have up to 50 meV left. The size correction (after Kumagai and Oba) uses a static permittivity of 8.3 to 8.6 by axis.", "F₂ is taken as no richer than at 1000 K and 1 bar, and all else is at 0 K.", "The remaining notes are on the crystal's structure and ground state.", "r²SCAN puts Cu's and Ag's filled d levels too high, so such a compound's gap is typically 0.6 to 1.1 eV too narrow, and can close."], "caution": "Some of these results are doubtful; see the notes after them.", "structure": {"cell": {"a": 5.447, "b": 5.436, "c": 10.765}, "sites": [["Cu", "4c", 0, 0.25, 0.1395], ["Al", "4c", 0, 0.25, 0.6297], ["Se", "4b", 0.25, 0.4978, 0], ["S", "4a", 0.2614, 0, 0.25]], "relaxed_in": "r²SCAN", "starting_structure": "a calculated one from the Materials Project"}, "values": {"host_band_gap_eV": 2.62, "stable_charges": [1, -1], "transition_levels": [{"charges": "+1/-1", "above_valence_band_eV": 1.77, "below_conduction_band_eV": 0.86}], "formation_energy_with_fermi_level_at_valence_band_top_eV": {"+1": 0.79, "0": 2.83, "-1": 4.33}, "formation_energy_with_fermi_level_in_mid_gap_eV": 2.1, "growth_for_these_energies": {"favours_the_defect": "most", "chemical_potentials_from_elements_at_0_K_eV": {"F": -4.82, "Se": -0.99}, "in_equilibrium_with": ["the phases into which the crystal would decompose, in its place", "elemental Cu", "solid CuAlSe₂ from the Materials Project", "solid AlF₃ from the Materials Project", "solid CuAl₅Se₈ (structure by analogy)"]}, "capture_of_a_carrier": {"charge_before": -1, "captures": "hole", "zero_phonon_line_eV": 1.5, "relaxation_energy_eV": 0.3, "mean_phonon_energy_meV": 31, "huang_rhys_factor": null, "classical_barrier_to_nonradiative_capture_eV": 1.2, "emission_peak_if_radiative_eV": 1.2, "emission_width_at_300_K_eV": 0.31}}, "ground_state": {"method": "r²SCAN", "program": "our DFT code", "energy_above_hull_meV_per_atom": 9, "magnetic_order": "none"}, "notes_on_the_results": {"notes": ["Aligned by the mean electrostatic potential, HSE06's valence-band top lies 0.76 eV below r²SCAN's, and its conduction-band bottom 0.03 eV above r²SCAN's, whose gap is 1.83 eV with the supercell's settings. Unless it is said below, a deep level stays put while those edges move, so its depth changes by that edge's shift.", "The level (+1/−1) takes more than one electron at once (negative U), and there the charge 0 lies 0.27 eV higher.", "At a charge of +1, it has 2 Al at 1.86 Å, where Se had 2 Al at 2.38 Å and 2 Cu at 2.43 Å (of which 2 Cu are now 3.60 Å away), and lies 0.9 Å off the site. At a charge of −1, it has 1 Al at 1.69 Å and 1 Cu at 2.59 Å, where Se had 2 Al at 2.38 Å and 2 Cu at 2.43 Å (of which 1 Cu is now 3.15 Å away and 1 Al is now 2.89 Å away), and lies 1.0 Å off the site, and one Cu atom has moved 1.0 Å off its site.", "These energies put the crystal 9 meV per atom above its competing phases of other formulas, which is within the functional's error, so it is taken as level with them, which narrows the chemical potentials' range or fixes them.", "At a charge of −1 the defect can capture a hole from the valence-band top, which frees 1.50 eV. The atoms then move, by 6.1 amu^½ Å in mass-weighted distance, and give 0.30 eV to phonons, so the emission peaks at 1.20 eV. Of that relaxation, 0.06 eV is the correction for the cell's size, mostly for the ions' polarisation beyond it. The motion and its forces are only those within the cell. By the forces that set off that motion, the phonons' mean energy is 31 meV, and so the Huang–Rhys factor is 9.7. That makes the band 0.23 eV wide at half its height in the cold, and 0.31 eV at 300 K. The two states' parabolas cross 1.2 eV up, which is the classical barrier to capture without light. Any error in HSE06's gap passes into these energies. This capture is at the level (0/−1), 1.50 eV above the valence-band top and 1.12 eV below the conduction-band bottom. That isn't among the levels above, since the state at a charge of 0 misses being stable by 0.27 eV where it comes nearest. In that state, with one unpaired electron and 52% of the atoms' spin on two Cu and one Al, it has 2 Al at 1.76 to 2.03 Å, where Se had 2 Al at 2.38 Å and 2 Cu at 2.43 Å (of which 2 Cu are now 2.99 to 3.42 Å away), and lies 0.9 Å off the site, and one Cu atom has moved 1.0 Å off its site. Stiff modes rule the phonons' mean energy, and far softer ones the atoms' motion, so that Huang–Rhys factor can't be trusted. In our tests in GaN, this method's emission peaks were 0.15 to 0.9 eV too low.", "Not every starting structure settled in the search for a distortion that traps an electron at a charge of +1, so a lower state at a charge of 0 may have been missed.", "These further numbers aren't settled. At a charge of 0 the search for a trapped electron found one that is bound by 0.69 eV, but its level reached the gap's other edge, where this method can't follow it. The distortion that traps the electron costs 1.12 eV, so that its light would peak at 0.81 eV.", "Only the nearest neighbours are listed, so longer bonds may be left out. HSE06 often makes so wide a gap too narrow, by a few tenths of an eV or, in the widest, by over 2 eV, so levels may lie further from one edge or both than is given, and one just inside the true gap may be missed. The edges' error also passes into the formation energies of charged states, and of those with a shallow or localised carrier."], "on_the_method": {"known_error": "Twenty donors' levels were 0.15 eV from measured ones on average, but the seven deeper than 0.1 eV were 0.4 off and the worst 1.4; formation energies were 0.5 eV off for Schottky and Frenkel pairs, nearly all in halides, and a like calculation of neutral oxygen vacancies was 0.8 eV off."}}, "run_times": {"this_property": ["Our DFT code, r²SCAN single point (8 atoms, 72 k-points): 6 s on 4 vCPUs (AMD EPYC 9R45).", "Our DFT code, HSE06 single point with band energies (8 atoms, 75 k-points, bands at 3 k-points): 55 s on 16 vCPUs (AMD EPYC).", "Our DFT code, r²SCAN single point with band energies (8 atoms, 128 k-points, bands at 4 k-points): 11 s on 4 vCPUs (AMD EPYC).", "Our DFT code, r²SCAN DFPT Γ-point phonons, permittivity and Born charges with their ground state (8 atoms, 96 k-points, further k-points of its own for the field's response): 32 s on 16 vCPUs (AMD EPYC).", "pydefect, finite-size charge corrections, 14 runs: 2 to 3 s each on 4 vCPUs (AMD EPYC), summing to 30 s.", "Its runs, timed or not, include those on the perfect crystal, and any on an element, but not those behind its hull of competing phases."]}}